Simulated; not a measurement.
{"formula": "Cs2VO(P2O7)", "space_group": "Pnma", "property": "infrared spectrum", "method": {"name": "r²SCAN+U (U = 1 eV on V), from the harmonic vibrations at Γ and the Born charges, with those charges from Berry phases, and with the electronic permittivity in HSE06", "program": "dft", "known_error": "In our tests of r²SCAN on 200 measured infrared and Raman lines of 41 crystals, half of the frequencies were within 1.6% and nine in ten within 7%, soft ones worst, but no intensity was compared with a measurement; none of those tests was on a magnet."}, "notes": ["In our tests HSE06's electronic permittivity was 5% below the measured one in MnO, and 7 to 25% below PBEsol+U's in four oxides.", "By symmetry, the optical modes are 22Ag + 17B1g + 22B2g + 17B3g, seen in Raman spectra alone; 21B1u + 16B2u + 21B3u, seen in infrared spectra alone; and 17Au, seen in neither.", "Only a few kinds of bond are examined in naming a mode's motion, so it may also stretch others.", "The lines are at their harmonic, transverse frequencies. Stability away from Γ wasn't calculated. Intensities are areas, averaged over directions and for a mole of the formula as it's written. A relative one has the largest as 100, and is null where symmetry forbids the line. Brackets give the direction of the field that is absorbed. Only the main shares of the kinetic energy are given.", "The remaining notes are on the crystal's structure and ground state.", "r²SCAN+U can choose the wrong magnetic order, or give one to a crystal that really has none.", "A U can give moments to a compound with one d electron that really has none, as it does the metal SrVO₃, and VO₂, whose ions really pair."], "caution": "Some of these results are doubtful; see the notes after them.", "structure": {"cell": {"a": 13.402, "b": 7.264, "c": 9.542}, "sites": [["Cs", "4c", 0.0946, 0.25, 0.1277], ["Cs", "4c", 0.3997, 0.25, 0.914], ["V", "4c", 0.2879, 0.25, 0.4805], ["P", "8d", 0.1592, 0.0468, 0.7284], ["O", "4c", 0.1636, 0.25, 0.7996], ["O", "4c", 0.3994, 0.25, 0.5396], ["O", "8d", 0.0538, 0.5127, 0.711], ["O", "8d", 0.2154, 0.0631, 0.5882], ["O", "8d", 0.2233, 0.566, 0.8292]], "relaxed_in": "r²SCAN+U (U = 1 eV on V)", "starting_structure": "a measured one from the Crystallography Open Database"}, "values": {"infrared_active_lines": 58, "strongest_line_cm-1": 1209, "its_intensity_km_per_mol": 1236, "total_intensity_km_per_mol": 8614, "highest_polar_longitudinal_frequency_cm-1": 1259, "lines": [{"frequency_cm-1": 11, "symmetry": "Au", "relative_intensity": null, "raman_active": false, "kinetic_energy": "O 50%, Cs 42%"}, {"frequency_cm-1": 29, "symmetry": "Ag", "relative_intensity": null, "raman_active": true, "kinetic_energy": "Cs 46%, O 35%, V 17%"}, {"frequency_cm-1": 29, "symmetry": "B3g", "relative_intensity": null, "raman_active": true, "kinetic_energy": "O 42%, Cs 33%, V 15%"}, {"frequency_cm-1": 33, "symmetry": "Au", "relative_intensity": null, "raman_active": false, "kinetic_energy": "O 47%, Cs 33%, P 20%"}, {"frequency_cm-1": 35, "symmetry": "B1g", "relative_intensity": null, "raman_active": true, "kinetic_energy": "Cs 47%, O 37%, P 16%"}, {"frequency_cm-1": 41, "symmetry": "Ag", "relative_intensity": null, "raman_active": true, "kinetic_energy": "Cs 84%"}, {"frequency_cm-1": 44, "symmetry": "B3u (∥ a)", "relative_intensity": 0, "raman_active": false, "kinetic_energy": "Cs 98%"}, {"frequency_cm-1": 44, "symmetry": "B3g", "relative_intensity": null, "raman_active": true, "kinetic_energy": "Cs 92%"}, {"frequency_cm-1": 46, "symmetry": "B2g", "relative_intensity": null, "raman_active": true, "kinetic_energy": "Cs 94%"}, {"frequency_cm-1": 47, "symmetry": "B1u (∥ c)", "relative_intensity": 0, "raman_active": false, "kinetic_energy": "Cs 88%"}, {"frequency_cm-1": 47, "symmetry": "B1g", "relative_intensity": null, "raman_active": true, "kinetic_energy": "Cs 55%, O 33%"}, {"frequency_cm-1": 48, "symmetry": "B2u (∥ b)", "relative_intensity": 1, "raman_active": false, "kinetic_energy": "Cs 74%, O 16%"}, {"frequency_cm-1": 53, "symmetry": "Au", "relative_intensity": null, "raman_active": false, "kinetic_energy": "Cs 69%, O 27%"}, {"frequency_cm-1": 55, "symmetry": "B1u (∥ c)", "relative_intensity": 0, "raman_active": false, "kinetic_energy": "Cs 89%"}, {"frequency_cm-1": 55, "symmetry": "B2g", "relative_intensity": null, "raman_active": true, "kinetic_energy": "Cs 98%"}, {"frequency_cm-1": 56, "symmetry": "B3u (∥ a)", "relative_intensity": 0, "raman_active": false, "kinetic_energy": "Cs 83%"}, {"frequency_cm-1": 58, "symmetry": "Ag", "relative_intensity": null, "raman_active": true, "kinetic_energy": "Cs 56%, O 25%"}, {"frequency_cm-1": 58, "symmetry": "B2g", "relative_intensity": null, "raman_active": true, "kinetic_energy": "Cs 84%"}, {"frequency_cm-1": 58, "symmetry": "B2u (∥ b)", "relative_intensity": 0, "raman_active": false, "kinetic_energy": "Cs 51%, O 34%"}, {"frequency_cm-1": 59, "symmetry": "B1g", "relative_intensity": null, "raman_active": true, "kinetic_energy": "O 52%, Cs 38%"}, {"frequency_cm-1": 59, "symmetry": "B3u (∥ a)", "relative_intensity": 0, "raman_active": false, "kinetic_energy": "Cs 94%"}, {"frequency_cm-1": 62, "symmetry": "Ag", "relative_intensity": null, "raman_active": true, "kinetic_energy": "Cs 98%"}, {"frequency_cm-1": 63, "symmetry": "B3g", "relative_intensity": null, "raman_active": true, "kinetic_energy": "O 43%, Cs 30%, P 20%"}, {"frequency_cm-1": 63, "symmetry": "B1u (∥ c)", "relative_intensity": 0, "raman_active": false, "kinetic_energy": "O 49%, Cs 27%, V 22%"}, {"frequency_cm-1": 65, "symmetry": "Au", "relative_intensity": null, "raman_active": false, "kinetic_energy": "Cs 51%, O 41%"}, {"frequency_cm-1": 65, "symmetry": "B1g", "relative_intensity": null, "raman_active": true, "kinetic_energy": "Cs 53%, O 44%"}, {"frequency_cm-1": 66, "symmetry": "B2g", "relative_intensity": null, "raman_active": true, "kinetic_energy": "Cs 95%"}, {"frequency_cm-1": 66, "symmetry": "Ag", "relative_intensity": null, "raman_active": true, "kinetic_energy": "Cs 61%, O 22%"}, {"frequency_cm-1": 75, "symmetry": "B1u (∥ c)", "relative_intensity": 3, "raman_active": false, "kinetic_energy": "Cs 42%, O 40%"}, {"frequency_cm-1": 78, "symmetry": "B3g", "relative_intensity": null, "raman_active": true, "kinetic_energy": "O 44%, Cs 44%"}, {"frequency_cm-1": 79, "symmetry": "Ag", "relative_intensity": null, "raman_active": true, "kinetic_energy": "O 44%, Cs 42%"}, {"frequency_cm-1": 80, "symmetry": "B2g", "relative_intensity": null, "raman_active": true, "kinetic_energy": "O 56%, P 20%"}, {"frequency_cm-1": 81, "symmetry": "B2u (∥ b)", "relative_intensity": 2, "raman_active": false, "kinetic_energy": "O 60%, Cs 20%, P 20%"}, {"frequency_cm-1": 81, "symmetry": "B1u (∥ c)", "relative_intensity": 0, "raman_active": false, "kinetic_energy": "Cs 79%, O 16%"}, {"frequency_cm-1": 89, "symmetry": "B3u (∥ a)", "relative_intensity": 5, "raman_active": false, "kinetic_energy": "Cs 47%, O 35%"}, {"frequency_cm-1": 93, "symmetry": "B2g", "relative_intensity": null, "raman_active": true, "kinetic_energy": "O 73%"}, {"frequency_cm-1": 97, "symmetry": "B3u (∥ a)", "relative_intensity": 2, "raman_active": false, "kinetic_energy": "O 68%, Cs 23%"}, {"frequency_cm-1": 98, "symmetry": "Ag", "relative_intensity": null, "raman_active": true, "kinetic_energy": "O 63%, P 21%"}, {"frequency_cm-1": 101, "symmetry": "B1u (∥ c)", "relative_intensity": 0, "raman_active": false, "kinetic_energy": "O 59%, P 19%, Cs 16%"}, {"frequency_cm-1": 110, "symmetry": "Au", "relative_intensity": null, "raman_active": false, "kinetic_energy": "O 74%, P 20%"}, {"frequency_cm-1": 112, "symmetry": "B1g", "relative_intensity": null, "raman_active": true, "kinetic_energy": "O 73%, P 20%"}, {"frequency_cm-1": 127, "symmetry": "B3u (∥ a)", "relative_intensity": 0, "raman_active": false, "kinetic_energy": "O 80%"}, {"frequency_cm-1": 130, "symmetry": "B3g", "relative_intensity": null, "raman_active": true, "kinetic_energy": "O 96%"}, {"frequency_cm-1": 131, "symmetry": "B2u (∥ b)", "relative_intensity": 0, "raman_active": false, "kinetic_energy": "O 95%"}, {"frequency_cm-1": 132, "symmetry": "B2g", "relative_intensity": null, "raman_active": true, "kinetic_energy": "O 79%"}, {"frequency_cm-1": 146, "symmetry": "Ag", "relative_intensity": null, "raman_active": true, "kinetic_energy": "O 91%"}, {"frequency_cm-1": 147, "symmetry": "B1u (∥ c)", "relative_intensity": 0, "raman_active": false, "kinetic_energy": "O 88%"}, {"frequency_cm-1": 160, "symmetry": "B3g", "relative_intensity": null, "raman_active": true, "kinetic_energy": "O 78%, P 18%"}, {"frequency_cm-1": 161, "symmetry": "B2u (∥ b)", "relative_intensity": 0, "raman_active": false, "kinetic_energy": "O 78%, P 17%"}, {"frequency_cm-1": 187, "symmetry": "B3u (∥ a)", "relative_intensity": 0, "raman_active": false, "kinetic_energy": "O 82%"}, {"frequency_cm-1": 190, "symmetry": "B2g", "relative_intensity": null, "raman_active": true, "kinetic_energy": "O 79%"}, {"frequency_cm-1": 193, "symmetry": "B1g", "relative_intensity": null, "raman_active": true, "kinetic_energy": "O 82%, V 15%"}, {"frequency_cm-1": 194, "symmetry": "Au", "relative_intensity": null, "raman_active": false, "kinetic_energy": "O 82%, V 15%"}, {"frequency_cm-1": 202, "symmetry": "Ag", "relative_intensity": null, "raman_active": true, "kinetic_energy": "O 83%"}, {"frequency_cm-1": 210, "symmetry": "B2g", "relative_intensity": null, "raman_active": true, "kinetic_energy": "O 63%, V 20%, P 17%"}, {"frequency_cm-1": 211, "symmetry": "B1u (∥ c)", "relative_intensity": 0, "raman_active": false, "kinetic_energy": "O 80%, P 16%"}, {"frequency_cm-1": 213, "symmetry": "B3u (∥ a)", "relative_intensity": 0, "raman_active": false, "kinetic_energy": "O 62%, V 22%, P 16%"}, {"frequency_cm-1": 221, "symmetry": "B2u (∥ b)", "relative_intensity": 0, "raman_active": false, "kinetic_energy": "O 89%"}, {"frequency_cm-1": 228, "symmetry": "B3g", "relative_intensity": null, "raman_active": true, "kinetic_energy": "O 88%"}, {"frequency_cm-1": 244, "symmetry": "B3u (∥ a)", "relative_intensity": 0, "raman_active": false, "kinetic_energy": "O 83%"}, {"frequency_cm-1": 246, "symmetry": "B2g", "relative_intensity": null, "raman_active": true, "kinetic_energy": "O 83%"}, {"frequency_cm-1": 249, "symmetry": "B1g", "relative_intensity": null, "raman_active": true, "kinetic_energy": "O 69%, P 20%"}, {"frequency_cm-1": 249, "symmetry": "Au", "relative_intensity": null, "raman_active": false, "kinetic_energy": "O 68%, P 21%"}, {"frequency_cm-1": 259, "symmetry": "Ag", "relative_intensity": null, "raman_active": true, "kinetic_energy": "O 57%, V 42%"}, {"frequency_cm-1": 259, "symmetry": "B1u (∥ c)", "relative_intensity": 2, "raman_active": false, "kinetic_energy": "O 58%, V 41%"}, {"frequency_cm-1": 284, "symmetry": "B1g", "relative_intensity": null, "raman_active": true, "kinetic_energy": "O 91%"}, {"frequency_cm-1": 284, "symmetry": "Au", "relative_intensity": null, "raman_active": false, "kinetic_energy": "O 94%"}, {"frequency_cm-1": 287, "symmetry": "Ag", "relative_intensity": null, "raman_active": true, "kinetic_energy": "O 85%"}, {"frequency_cm-1": 289, "symmetry": "B1u (∥ c)", "relative_intensity": 0, "raman_active": false, "kinetic_energy": "O 85%"}, {"frequency_cm-1": 290, "symmetry": "B3g", "relative_intensity": null, "raman_active": true, "kinetic_energy": "O 85%"}, {"frequency_cm-1": 291, "symmetry": "B2u (∥ b)", "relative_intensity": 1, "raman_active": false, "kinetic_energy": "O 85%"}, {"frequency_cm-1": 296, "symmetry": "Au", "relative_intensity": null, "raman_active": false, "kinetic_energy": "O 70%, V 20%"}, {"frequency_cm-1": 298, "symmetry": "B1g", "relative_intensity": null, "raman_active": true, "kinetic_energy": "O 72%, V 18%"}, {"frequency_cm-1": 323, "symmetry": "B3u (∥ a)", "relative_intensity": 0, "raman_active": false, "kinetic_energy": "O 86%"}, {"frequency_cm-1": 326, "symmetry": "B2g", "relative_intensity": null, "raman_active": true, "kinetic_energy": "O 87%"}, {"frequency_cm-1": 338, "symmetry": "B3g", "relative_intensity": null, "raman_active": true, "kinetic_energy": "O 87%"}, {"frequency_cm-1": 338, "symmetry": "B2u (∥ b)", "relative_intensity": 2, "raman_active": false, "kinetic_energy": "O 87%"}, {"frequency_cm-1": 346, "symmetry": "B1u (∥ c)", "relative_intensity": 29, "raman_active": false, "kinetic_energy": "O 65%, V 31%"}, {"frequency_cm-1": 347, "symmetry": "Ag", "relative_intensity": null, "raman_active": true, "kinetic_energy": "O 65%, V 30%"}, {"frequency_cm-1": 358, "symmetry": "B3u (∥ a)", "relative_intensity": 4, "raman_active": false, "kinetic_energy": "O 54%, V 42%"}, {"frequency_cm-1": 361, "symmetry": "B2g", "relative_intensity": null, "raman_active": true, "kinetic_energy": "O 58%, V 38%"}, {"frequency_cm-1": 380, "symmetry": "B2u (∥ b)", "relative_intensity": 14, "raman_active": false, "kinetic_energy": "V 46%, O 44%"}, {"frequency_cm-1": 381, "symmetry": "B3g", "relative_intensity": null, "raman_active": true, "kinetic_energy": "V 46%, O 44%"}, {"frequency_cm-1": 386, "symmetry": "B1u (∥ c)", "relative_intensity": 12, "raman_active": false, "kinetic_energy": "O 86%"}, {"frequency_cm-1": 388, "symmetry": "Ag", "relative_intensity": null, "raman_active": true, "kinetic_energy": "O 86%"}, {"frequency_cm-1": 391, "symmetry": "B2g", "relative_intensity": null, "raman_active": true, "kinetic_energy": "O 57%, V 36%"}, {"frequency_cm-1": 393, "symmetry": "B3u (∥ a)", "relative_intensity": 3, "raman_active": false, "kinetic_energy": "O 62%, V 29%"}, {"frequency_cm-1": 402, "symmetry": "Au", "relative_intensity": null, "raman_active": false, "kinetic_energy": "O 58%, V 24%, P 18%"}, {"frequency_cm-1": 403, "symmetry": "B1g", "relative_intensity": null, "raman_active": true, "kinetic_energy": "O 57%, V 24%, P 18%"}, {"frequency_cm-1": 424, "symmetry": "B2g", "relative_intensity": null, "raman_active": true, "kinetic_energy": "O 93%"}, {"frequency_cm-1": 425, "symmetry": "Ag", "relative_intensity": null, "raman_active": true, "kinetic_energy": "O 88%"}, {"frequency_cm-1": 427, "symmetry": "B3u (∥ a)", "relative_intensity": 0, "raman_active": false, "kinetic_energy": "O 92%"}, {"frequency_cm-1": 428, "symmetry": "B1u (∥ c)", "relative_intensity": 10, "raman_active": false, "kinetic_energy": "O 89%"}, {"frequency_cm-1": 481, "symmetry": "Au", "relative_intensity": null, "raman_active": false, "kinetic_energy": "O 70%, P 29%"}, {"frequency_cm-1": 481, "symmetry": "B1g", "relative_intensity": null, "raman_active": true, "kinetic_energy": "O 70%, P 29%"}, {"frequency_cm-1": 487, "symmetry": "B2u (∥ b)", "relative_intensity": 30, "raman_active": false, "kinetic_energy": "O 64%, P 35%"}, {"frequency_cm-1": 488, "symmetry": "B3g", "relative_intensity": null, "raman_active": true, "kinetic_energy": "O 64%, P 35%"}, {"frequency_cm-1": 513, "symmetry": "B3u (∥ a)", "relative_intensity": 1, "raman_active": false, "kinetic_energy": "O 76%, P 21%"}, {"frequency_cm-1": 516, "symmetry": "B2g", "relative_intensity": null, "raman_active": true, "kinetic_energy": "O 77%, P 19%"}, {"frequency_cm-1": 532, "symmetry": "B1u (∥ c)", "relative_intensity": 2, "raman_active": false, "kinetic_energy": "O 82%"}, {"frequency_cm-1": 534, "symmetry": "Au", "relative_intensity": null, "raman_active": false, "kinetic_energy": "O 66%, P 33%"}, {"frequency_cm-1": 534, "symmetry": "Ag", "relative_intensity": null, "raman_active": true, "kinetic_energy": "O 83%"}, {"frequency_cm-1": 534, "symmetry": "B1g", "relative_intensity": null, "raman_active": true, "kinetic_energy": "O 67%, P 33%"}, {"frequency_cm-1": 537, "symmetry": "B2u (∥ b)", "relative_intensity": 0, "raman_active": false, "kinetic_energy": "O 71%, P 27%"}, {"frequency_cm-1": 537, "symmetry": "B3g", "relative_intensity": null, "raman_active": true, "kinetic_energy": "O 72%, P 27%"}, {"frequency_cm-1": 562, "symmetry": "Ag", "relative_intensity": null, "raman_active": true, "kinetic_energy": "O 79%, P 21%"}, {"frequency_cm-1": 564, "symmetry": "B1u (∥ c)", "relative_intensity": 0, "raman_active": false, "kinetic_energy": "O 79%, P 20%"}, {"frequency_cm-1": 575, "symmetry": "B3u (∥ a)", "relative_intensity": 7, "raman_active": false, "kinetic_energy": "O 81%, P 15%"}, {"frequency_cm-1": 576, "symmetry": "B2u (∥ b)", "relative_intensity": 46, "raman_active": false, "kinetic_energy": "O 51%, P 32%, V 16%"}, {"frequency_cm-1": 577, "symmetry": "B3g", "relative_intensity": null, "raman_active": true, "kinetic_energy": "O 51%, P 32%, V 16%"}, {"frequency_cm-1": 580, "symmetry": "B2g", "relative_intensity": null, "raman_active": true, "kinetic_energy": "O 85%"}, {"frequency_cm-1": 582, "symmetry": "Au", "relative_intensity": null, "raman_active": false, "kinetic_energy": "O 55%, P 28%, V 17%"}, {"frequency_cm-1": 583, "symmetry": "B1g", "relative_intensity": null, "raman_active": true, "kinetic_energy": "O 55%, P 28%, V 17%"}, {"frequency_cm-1": 607, "symmetry": "B3u (∥ a)", "relative_intensity": 2, "raman_active": false, "kinetic_energy": "O 71%, P 26%"}, {"frequency_cm-1": 609, "symmetry": "B2g", "relative_intensity": null, "raman_active": true, "kinetic_energy": "O 70%, P 27%"}, {"frequency_cm-1": 615, "symmetry": "Ag", "relative_intensity": null, "raman_active": true, "kinetic_energy": "O 63%, P 30%"}, {"frequency_cm-1": 615, "symmetry": "B1u (∥ c)", "relative_intensity": 0, "raman_active": false, "kinetic_energy": "O 64%, P 29%"}, {"frequency_cm-1": 726, "symmetry": "Ag", "relative_intensity": null, "raman_active": true, "kinetic_energy": "P 55%, O 45%"}, {"frequency_cm-1": 726, "symmetry": "B1u (∥ c)", "relative_intensity": 13, "raman_active": false, "kinetic_energy": "P 55%, O 45%"}, {"frequency_cm-1": 736, "symmetry": "B3u (∥ a)", "relative_intensity": 0, "raman_active": false, "kinetic_energy": "P 54%, O 44%"}, {"frequency_cm-1": 737, "symmetry": "B2g", "relative_intensity": null, "raman_active": true, "kinetic_energy": "P 53%, O 45%"}, {"frequency_cm-1": 879, "symmetry": "B3g", "relative_intensity": null, "raman_active": true, "kinetic_energy": "O 81%, P 19%", "motion": "stretches P–O"}, {"frequency_cm-1": 879, "symmetry": "B2u (∥ b)", "relative_intensity": 83, "raman_active": false, "kinetic_energy": "O 81%, P 19%", "motion": "stretches P–O"}, {"frequency_cm-1": 888, "symmetry": "Au", "relative_intensity": null, "raman_active": false, "kinetic_energy": "O 81%, P 19%", "motion": "stretches P–O"}, {"frequency_cm-1": 889, "symmetry": "B1g", "relative_intensity": null, "raman_active": true, "kinetic_energy": "O 81%, P 19%", "motion": "stretches P–O"}, {"frequency_cm-1": 1002, "symmetry": "B3u (∥ a)", "relative_intensity": 48, "raman_active": false, "kinetic_energy": "O 73%, V 23%"}, {"frequency_cm-1": 1003, "symmetry": "B2u (∥ b)", "relative_intensity": 12, "raman_active": false, "kinetic_energy": "O 93%", "motion": "stretches P–O"}, {"frequency_cm-1": 1003, "symmetry": "B3g", "relative_intensity": null, "raman_active": true, "kinetic_energy": "O 93%", "motion": "stretches P–O"}, {"frequency_cm-1": 1003, "symmetry": "Au", "relative_intensity": null, "raman_active": false, "kinetic_energy": "O 76%, P 23%", "motion": "stretches P–O"}, {"frequency_cm-1": 1003, "symmetry": "B1g", "relative_intensity": null, "raman_active": true, "kinetic_energy": "O 76%, P 24%", "motion": "stretches P–O"}, {"frequency_cm-1": 1004, "symmetry": "Ag", "relative_intensity": null, "raman_active": true, "kinetic_energy": "O 68%, P 20%", "motion": "stretches P–O"}, {"frequency_cm-1": 1009, "symmetry": "B1u (∥ c)", "relative_intensity": 79, "raman_active": false, "kinetic_energy": "O 66%, P 23%", "motion": "stretches P–O"}, {"frequency_cm-1": 1017, "symmetry": "B2g", "relative_intensity": null, "raman_active": true, "kinetic_energy": "O 74%, V 24%"}, {"frequency_cm-1": 1026, "symmetry": "B1u (∥ c)", "relative_intensity": 97, "raman_active": false, "kinetic_energy": "O 68%, P 17%"}, {"frequency_cm-1": 1028, "symmetry": "Ag", "relative_intensity": null, "raman_active": true, "kinetic_energy": "O 67%, P 20%", "motion": "stretches P–O"}, {"frequency_cm-1": 1031, "symmetry": "Au", "relative_intensity": null, "raman_active": false, "kinetic_energy": "O 83%, P 17%", "motion": "stretches P–O"}, {"frequency_cm-1": 1031, "symmetry": "B1g", "relative_intensity": null, "raman_active": true, "kinetic_energy": "O 83%, P 17%", "motion": "stretches P–O"}, {"frequency_cm-1": 1041, "symmetry": "B2u (∥ b)", "relative_intensity": 56, "raman_active": false, "kinetic_energy": "O 68%, P 32%", "motion": "stretches P–O"}, {"frequency_cm-1": 1041, "symmetry": "B3g", "relative_intensity": null, "raman_active": true, "kinetic_energy": "O 68%, P 32%", "motion": "stretches P–O"}, {"frequency_cm-1": 1043, "symmetry": "B3u (∥ a)", "relative_intensity": 9, "raman_active": false, "kinetic_energy": "O 82%, P 15%", "motion": "stretches P–O"}, {"frequency_cm-1": 1047, "symmetry": "B2g", "relative_intensity": null, "raman_active": true, "kinetic_energy": "O 83%", "motion": "stretches P–O"}, {"frequency_cm-1": 1075, "symmetry": "Ag", "relative_intensity": null, "raman_active": true, "kinetic_energy": "O 83%, P 16%", "motion": "stretches P–O"}, {"frequency_cm-1": 1076, "symmetry": "B1u (∥ c)", "relative_intensity": 7, "raman_active": false, "kinetic_energy": "O 83%, P 17%", "motion": "stretches P–O"}, {"frequency_cm-1": 1162, "symmetry": "B3u (∥ a)", "relative_intensity": 2, "raman_active": false, "kinetic_energy": "O 64%, P 35%", "motion": "stretches P–O"}, {"frequency_cm-1": 1164, "symmetry": "B2g", "relative_intensity": null, "raman_active": true, "kinetic_energy": "O 64%, P 36%", "motion": "stretches P–O"}, {"frequency_cm-1": 1192, "symmetry": "B2u (∥ b)", "relative_intensity": 2, "raman_active": false, "kinetic_energy": "O 57%, P 43%", "motion": "stretches P–O"}, {"frequency_cm-1": 1195, "symmetry": "B3g", "relative_intensity": null, "raman_active": true, "kinetic_energy": "O 57%, P 43%", "motion": "stretches P–O"}, {"frequency_cm-1": 1195, "symmetry": "Au", "relative_intensity": null, "raman_active": false, "kinetic_energy": "O 57%, P 43%", "motion": "stretches P–O"}, {"frequency_cm-1": 1196, "symmetry": "B1g", "relative_intensity": null, "raman_active": true, "kinetic_energy": "O 57%, P 43%", "motion": "stretches P–O"}, {"frequency_cm-1": 1209, "symmetry": "B3u (∥ a)", "relative_intensity": 100, "raman_active": false, "kinetic_energy": "O 57%, P 43%", "motion": "stretches P–O"}, {"frequency_cm-1": 1229, "symmetry": "Ag", "relative_intensity": null, "raman_active": true, "kinetic_energy": "O 57%, P 43%", "motion": "stretches P–O"}, {"frequency_cm-1": 1239, "symmetry": "B2g", "relative_intensity": null, "raman_active": true, "kinetic_energy": "O 56%, P 43%", "motion": "stretches P–O"}, {"frequency_cm-1": 1254, "symmetry": "B1u (∥ c)", "relative_intensity": 2, "raman_active": false, "kinetic_energy": "O 57%, P 43%", "motion": "stretches P–O"}]}, "ground_state": {"method": "r²SCAN+U", "program": "dft", "energy_above_hull_meV_per_atom": 0, "magnetic_order": "ferromagnetic", "kind_of_order_is_decided_in_this_method": false}, "notes_on_the_results": {"notes": ["The second strongest line, at 1026 cm⁻¹, is 97% as strong as the strongest, so a small error could make them change places.", "The Born charges, as means over directions and each element's atoms, are 1.35 for Cs, 3.36 for V, 3.63 for P and −1.67 for O. A line's dipole needn't follow from the mean Born charges, since their principal values run from 2.59 to 4.02 for V and from −3.46 to −0.71 for O.", "The lowest vibration at Γ, at 11 cm⁻¹, is too near zero to tell whether the crystal would distort.", "The remaining notes are on the crystal's structure and ground state.", "The magnetic order is undecided, since the lowest states are too close to rank with confidence."]}, "run_times": {"this_property": ["r²SCAN+U finite-difference Γ-point phonons with their ground state (52 atoms, 16 k-points, spin-polarised): 51 min on 16 vCPUs (Intel Xeon).", "r²SCAN+U single point with Berry-phase polarisation, 45 runs (52 atoms, 36 k-points, spin-polarised): 30 s to 4.2 min each on 16 vCPUs, summing to 90 min.", "HSE06 single point (52 atoms, 8 k-points, spin-polarised): 33 min on 16 vCPUs (Intel Xeon).", "HSE06 DFPT permittivity and Born charges with their ground state (52 atoms, 8 k-points, further k-points of its own for the field's response, spin-polarised): 27 min on 32 vCPUs (Intel Xeon).", "Together these used 61 vCPU-hours."]}}